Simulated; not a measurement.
{"formula": "LiEuLuSe3", "space_group": "C2/m", "property": "electric field gradients and quadrupole couplings", "method": {"name": "r²SCAN", "program": "dft", "known_error": "In our tests on 74 crystals, none a known magnet or with a U, 83 quadrupole couplings lay typically 10% from the measured ones, but small ones can be far off, and in four salts with nearly degenerate d orbitals Fe's Mössbauer splittings were mostly 1.6 to 3 times too large."}, "notes": ["The gradients are for atoms at rest. Vzz is the tensor's principal value of largest size. A coupling is the size of eQVzz/h, for the isotope's tabulated quadrupole moment Q (Stone, IAEA, INDC(NDS)-0833, 2021). A site's number counts its element's sites in the structure's order.", "Spin–orbit coupling is left out, which can move the gradients at and beside Eu and Lu. In our tests it moved some heavy elements' by next to nothing, and Bi's in Bi₂Se₃ by over half.", "We haven't compared a gradient at Eu with measurement, so the known error doesn't cover it.", "The gradients are those of the magnetic state, whose order, uneven filling of the orbitals or slight distortion can give a site a gradient or an asymmetry that the structure's symmetry forbids. Where it makes a site's atoms differ, the largest is given. An NQR line leaves out the hyperfine field of that order, which would split it.", "The remaining notes are on the crystal's structure and ground state.", "r²SCAN can make the volume of a compound of divalent Eu 5% too small.", "r²SCAN can choose the wrong magnetic order in a metal."], "caution": "Some of these results are doubtful; see the notes after them.", "values": {"sites": {"Li": {"Vzz_1e21_V_per_m2": -0.11, "asymmetry": 0.56, "Vzz_axis": "along c (towards a neighbouring Se)", "isotope": "7Li", "quadrupole_coupling_size_MHz": 0.103, "highest_NQR_line_MHz": 0.054}, "Eu": {"Vzz_1e21_V_per_m2": 5.86, "asymmetry": 0.11, "isotope": "151Eu", "quadrupole_coupling_size_MHz": 128, "highest_NQR_line_MHz": 38.3}, "Lu": {"Vzz_1e21_V_per_m2": -1.07, "asymmetry": 0.57, "isotope": "175Lu", "quadrupole_coupling_size_MHz": 90.4, "highest_NQR_line_MHz": 18.7}, "Se1": {"Vzz_1e21_V_per_m2": -1.06, "asymmetry": 0.61}, "Se2": {"Vzz_1e21_V_per_m2": -3.21, "asymmetry": 0.75}, "Se3": {"Vzz_1e21_V_per_m2": -2.35, "asymmetry": 0.05}, "Se4": {"Vzz_1e21_V_per_m2": -2.09, "asymmetry": 0.43}}}, "structure": {"cell": {"a": 17.404, "b": 4.036, "c": 8.51, "beta": 104.11}, "sites": [["Li", "4i", 0.0052, 0, 0.7001], ["Eu", "4i", 0.3651, 0, 0.9337], ["Lu", "4i", 0.334, 0, 0.4132], ["Se", "2a", 0, 0, 0], ["Se", "2d", 0, 0.5, 0.5], ["Se", "4i", 0.1682, 0, 0.3572], ["Se", "4i", 0.176, 0, 0.8165]], "relaxed_in": "r²SCAN", "starting_structure": "a calculated one from the Open Quantum Materials Database"}, "ground_state": {"method": "r²SCAN", "program": "dft", "energy_above_hull_meV_per_atom": 23, "magnetic_order": "antiferromagnetic", "kind_of_order_is_decided_in_this_method": false}, "notes_on_the_results": {"notes": ["At Eu, Lu, Se1, Se2, Se3 and Se4, a coarser mesh of k-points may change the gradient by up to a quarter, or by 0.04 × 10²¹ V/m² where it is small.", "The remaining notes are on the crystal's structure and ground state.", "The magnetic order is undecided, since the lowest states are too close to rank with confidence.", "r²SCAN puts europium's filled 4f states too high, which often closes a gap. In that functional the crystal's electrons nearly fill whole bands, so the real one may well be a semiconductor."]}, "run_times": {"this_property": ["r²SCAN single point with electric field gradients, 2 runs (24 atoms, spin-polarised): 95 s (144 k-points) and 3.2 min (324 k-points) on 16 vCPUs (Intel Xeon)."]}}